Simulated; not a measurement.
{"formula": "La2Bi4O9", "space_group": "C2", "property": "Seebeck coefficient against doping and temperature", "of": {"carriers": "electrons"}, "method": {"name": "Boltzmann equation at a constant relaxation time, on HSE06's bands with spin–orbit coupling, as our own script fitted them to its levels and r²SCAN's", "program": "The DFT code and BoltzTraP2 26.3.1", "known_error": "In our only tests with gaps over 1 eV in r²SCAN, on three oxides and TiCoSb, whose gaps reach 2.2 eV, it fell short of all 14 measured coefficients, typically by a third. Our checks add no k-points between the lines that a note describes, so a value can occasionally be off by several times what they show, above all where many bands cross near an edge, as in a supercell."}, "notes": ["Each mass is that of one parabolic band with as many electrons and the same conductivity or Seebeck coefficient.", "The values without an axis are for grains of all orientations side by side. In so low a symmetry the axes are the conductivity's principal ones, which are found anew at each doping and temperature.", "While one sign of carrier conducts, the coefficient depends on how the relaxation time changes with energy, and not on its length. The second set of values has scattering in proportion to the density of states, which in doped crystals missed measurements by more, nearly always falling short, and sometimes had the wrong sign.", "The highest power factor is sought among the dopings of 10¹⁷ to 10²¹ per cm³ that give the coefficient the carriers' own sign, and leave the Fermi level within 0.5 eV of the gap.", "Doping only moves the Fermi level in the static crystal's bands, which is crude at 10²¹ per cm³. Phonon drag and polarons are left out, and whether the crystal can be so doped or so heated isn't calculated.", "The remaining notes are on the crystal's structure and ground state.", "The gap in r²SCAN is typically 20 to 30% too narrow, by our tests."], "structure": {"cell": {"a": 18.259, "b": 4.041, "c": 6.92, "beta": 97.52}, "sites": [["La", "4c", 0.2437, 0, 0.751], ["Bi", "4c", 0.0774, 0.5328, 0.8745], ["Bi", "4c", 0.0857, 0.997, 0.347], ["O", "2a", 0, 0.9271, 0], ["O", "4c", 0.1024, 0.9452, 0.6813], ["O", "4c", 0.1066, 0.5106, 0.2102], ["O", "4c", 0.1959, 0.4992, 0.9106], ["O", "4c", 0.2016, 0.0071, 0.3874]], "relaxed_in": "r²SCAN", "starting_structure": "a calculated one from the Alexandria database"}, "values": {"net_doping_per_cm3": [1e+18, 1e+19, 1e+20, 1e+21], "seebeck_coefficient_microvolt_per_K": {"300 K": [-620, -422, -224, -59], "600 K": [-686, -488, -290, -104], "900 K": [-723, -524, -326, -131]}, "seebeck_coefficient_with_scattering_by_density_of_states_microvolt_per_K": {"300 K": [-609, -411, -212, -44], "600 K": [-667, -469, -271, -87], "900 K": [-702, -504, -305, -112]}, "seebeck_coefficient_by_axis_microvolt_per_K": {"best conducting": {"300 K": [-614, -416, -219, -59], "600 K": [-683, -485, -288, -105], "900 K": [-723, -524, -326, -134]}, "second": {"300 K": [-625, -426, -228, -63], "600 K": [-692, -494, -296, -107], "900 K": [-726, -528, -330, -132]}, "third": {"300 K": [-648, -448, -244, -40], "600 K": [-682, -483, -282, -75], "900 K": [-703, -504, -304, -99]}}, "conductivity_over_relaxation_time_1e18_per_ohm_m_s": {"300 K": [0.019, 0.19, 1.9, 19], "600 K": [0.019, 0.19, 1.9, 19], "900 K": [0.019, 0.19, 1.9, 18]}, "conductivity_over_relaxation_time_by_axis_1e18_per_ohm_m_s": {"best conducting": {"300 K": [0.033, 0.33, 3.3, 32], "600 K": [0.033, 0.33, 3.3, 32], "900 K": [0.032, 0.32, 3.2, 31]}, "second": {"300 K": [0.019, 0.19, 2.0, 22], "600 K": [0.02, 0.2, 2.1, 21], "900 K": [0.021, 0.21, 2.1, 20]}, "third": {"300 K": [0.0036, 0.036, 0.39, 4.2], "600 K": [0.004, 0.04, 0.41, 3.7], "900 K": [0.0037, 0.037, 0.37, 3.2]}}, "fermi_level_above_the_conduction_band_bottom_eV": {"300 K": [-0.13, -0.07, 0.0, 0.14], "600 K": [-0.3, -0.18, -0.06, 0.13], "900 K": [-0.49, -0.31, -0.12, 0.11]}, "conductivity_mass_in_electron_masses": {"300 K": [1.5, 1.5, 1.5, 1.5], "600 K": [1.5, 1.5, 1.5, 1.5], "900 K": [1.5, 1.5, 1.5, 1.6]}, "seebeck_mass_in_electron_masses": {"300 K": [2.7, 2.7, 2.5, 2.0], "600 K": [2.2, 2.2, 2.2, 1.9], "900 K": [2.0, 2.0, 1.9, 1.7]}, "highest_power_factor_over_relaxation_time_1e10_W_per_m_K2_s": {"300 K": 11, "600 K": 23, "900 K": 33}, "doping_at_that_power_factor_per_cm3": {"300 K": 2e+20, "600 K": 5e+20, "900 K": 6e+20}, "seebeck_coefficient_at_that_power_factor_microvolt_per_K": {"300 K": -160, "600 K": -159, "900 K": -173}, "gap_of_these_bands_eV": 2.49}, "ground_state": {"method": "r²SCAN", "program": "dft", "energy_above_hull_meV_per_atom": 58, "magnetic_order": "none"}, "notes_on_the_results": {"notes": ["The bands are r²SCAN's, corrected by a fit to HSE06's own levels at 37 k-points. Near the edges the fit misses a point that is left out of it by about 3 meV, on average.", "The bands have a gap of 2.49 eV, against a gap of 1.91 eV in r²SCAN with spin–orbit coupling. HSE06 places f bands only roughly, so these results would be unreliable if the narrow f bands of La lay near a band edge, which this calculation doesn't tell.", "Within 0.3 eV of their bottom, the conduction bands have minima at the zone-boundary point k = (0.5, 0.5, −0.5) (one valley) and at Γ (one valley, 0.01 eV higher). Here k is in the reciprocal axes of the conventional cell. Valleys with a barrier of under 15 meV between them count as one. Where two bands cross, the interpolation can make the crossing look like a valley.", "The sums count the calculated bands' states within 1.2 eV of the band edges, with BoltzTraP2's limit on the Fermi function's argument (fd._FD_XMAX) set to 60. For the second set, our script finds the mean squared velocity at each energy in bins of 0.005 meV, on up to eight randomly shifted k-meshes.", "BoltzTraP2 interpolated the bands from 472 k-points that symmetry leaves distinct, and misses further points near the edges by about 1 meV. The crystal's lattice planes lie up to 9.1 Å apart, so each k-point near a band edge was put on a line of 12 across the zone, at right angles to those planes. As a check, the sums were repeated with lines of half as many, and with a Fourier series that is smoother from one line to the next, each time with other random shifts. That changes the given tables of Seebeck coefficients and conductivities by 1% or less, with a coefficient's size taken as at least 86 μV/K and at most 500."]}, "run_times": {"this_property": ["r²SCAN+SOC single point with band energies, 8 runs (15 atoms, 36 k-points): from 17 s (bands at 4 k-points) to 3.1 min (bands at 99 k-points) on 16 vCPUs, summing to 11 min.", "Gaussian-process model of a hybrid's correction to the bands, 3 runs: 1 to 2 s each on 4 vCPUs (AMD EPYC), summing to 4 s.", "HSE06+SOC single point with band energies, 2 runs (15 atoms, 16 k-points, light settings): 5.4 min (bands at 12 k-points) and 7.0 min (bands at 18 k-points) on 16 vCPUs (AMD EPYC).", "BoltzTraP2, band interpolation and Boltzmann transport, 3 runs (15 atoms, 14 bands): from 12 s (239 irreducible k-points) to 20 s (472 irreducible k-points) on 4 vCPUs (AMD EPYC), summing to 44 s.", "BoltzTraP2, band interpolation and search for valleys (15 atoms, 14 bands, 181 irreducible k-points): 2 s on 4 vCPUs (AMD EPYC).", "Together these used 6.2 vCPU-hours."]}}